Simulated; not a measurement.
{"property": "core-level binding energies and their shifts (XPS)", "surface": "bare monoclinic HfO₂(001)", "species": "B2H6 (diborane), after a reaction on the surface. It is split into BH2 (bonded to the surface's Hf and O) and BH4 (bonded to the surface's Hf). Within the adsorbate 2 B–H bonds opened. Within the slab 1 Hf–O bond opened and 1 Hf–O bond formed.", "structure_from": "r²SCAN+rVV10 in our DFT code relaxed it, after a search with a learned potential. That search was for the whole adsorbate and met this product on the way, so other products may lie lower, and the barrier to it wasn't calculated. In that functional it lies at -2.52 eV from the clean slab and the free adsorbate.", "series": ["Core levels of the products of the adsorption of B2H6 on monoclinic HfO₂(001), changing how the surface is ended"], "slab": "The slab was cut from the bulk crystal, with 4 trilayers, of which the lowest is held. Its back is bare and relaxed. Here its cell has 64 O, 32 Hf, 2 B and 6 H in all, on 1.06 nm², which makes 0.95 of the added species per nm². The clean face is metastable, as a rearranged form of a slab of 96 atoms lies about 0.4 eV lower in r²SCAN+rVV10.", "definition": "A binding energy is the energy that takes one electron out of that atom's core shell, with the other electrons relaxed and the nuclei held, as in the main line of an X-ray photoelectron spectrum (XPS). It counts from the clean face's vacuum level, with the substrate's own lines held where they are on the clean face, as spectra are aligned in practice. A measured spectrum counts from the sample's Fermi level, and so lies several eV lower, so it's the distances between the lines here, the substrate's included, that compare with one. A shift is this line less the other, so that a positive one is a higher binding energy. Its initial-state part is the change in the depth of the shell's Kohn–Sham level without a hole, and its final-state part is the rest, which is negative where the hole is better screened. Satellites, multiplets and vibrations are left out.", "method": "Plane-wave PAW DFT in VASP 6.6.1, in r²SCAN, HSE06 and PBEsol, all on that one structure, with a cutoff of 450 eV, real-space projectors, Gaussian smearing of 0.05 eV, the Γ point, and the Coulomb kernel cut off across the vacuum. The PAW files are O, Hf_sv_GW, B and H. Each energy is the difference of two self-consistent total energies, with and without the hole (ΔSCF). The hole is spherical and has no spin, and the rest of the core is frozen. The runs have no spin. The electron leaves the slab. Our own classical correction turns the thin slab, with a hole in every cell, into a thick solid with one hole. It treats the hole as a charge in a layered dielectric (after Komsa and Pasquarello, Phys. Rev. Lett. 110, 095505, 2013), whose permittivity is the slab's own answer to a field in r²SCAN. With a hole the bands' fillings are held, with few or no empty bands, so VASP's warnings of too few bands and of their order are expected. The energy is minimised until a step gains under 3 meV, or for at most 16 steps (twice, if those still gain over 30), in PBEsol from the ground state's orbitals, and then in each other functional from the last one's. That aims at the state which grows out of the ground state, though where the hole pulls an empty level down, electrons can drift into it. Charges are Bader's, from critic2, and count the hole's own. They're only a rough guide to a shift, since a hole makes its atom's basin swell, and the border between two atoms of one element moves easily. So a species' gain of Bader electrons overstates what the hole draws from the slab, most of all where its atom is bonded to the surface. A bond here is a distance within about 0.4 Å of the sum of two covalent radii.", "scale": "The calculation gives only differences, so each functional is made to match one measured line of each element, which no shift depends on: B 1s at 199.98 eV in BCl3 gas (as given by Beach, 1985); Hf 4f7/2 at 14.2 eV from the Fermi level in hafnium (as given by the X-Ray Data Booklet), with HSE06 made to match r²SCAN on HfCl4 gas instead; O 1s at 539.9 eV in H2O gas (as given by Ozaki et al., 2016). ", "known_errors": "Our lab check was on OH, water and small molecules on oxides, half of them on TiO₂. r²SCAN missed 14 measured shifts between two lines of one element in one sample by 0.30 eV on average, or 11% of their mean size (HSE06 by 0.31 eV and PBEsol by 0.29 eV), and by 1.1 at most, and had the right sign in 14 of the 14 of 0.2 eV or more. It missed 4 distances between lines of unlike elements by 0.34 eV on average, or 0.16% (HSE06 by 0.26 eV and PBEsol by 0.53 eV), and by 0.5 at most. That met our own marks. It had no case like this one, with such a species on this sort of substrate, so these values' errors may be larger. A transition metal's own line in a compound is less sure: r²SCAN missed 6 measured shifts of Ti, Cr, Fe and Co between gases by 0.45 eV on average, or 18% (HSE06 by 0.30 eV). The scale of Hf is set in a metallic crystal, and carries over to other materials less well. On such scales r²SCAN's binding energies of gases were off from measurements by -0.1 to +0.1 eV for Sn, -1.2 to -0.3 eV for Ti, -1.1 to -0.3 eV for Cr, +0.3 to +0.4 eV for Fe and +0.2 to +0.9 eV for Co (at most 0.3%), and no other element was tested. A distance between such a line and another element's has that error too, and shifts between like compounds should be surer. On the molecules by which we chose the PAW files, r²SCAN's shifts differed on average from those of all-electron PySCF, whose whole core relaxes, by 0.10 eV for B (3%; 5 molecules; 0.12 eV in the final-state part alone), 0.04 eV for Hf (2%; 3 molecules; 0.25 eV in the final-state part alone) and 0.03 eV for O (2%; 8 molecules; 0.05 eV in the final-state part alone). In tests on a few insulators and semiconductors, a line moved by 0.03 eV on average and 0.16 at most with the holes twice as far apart, at the same coverage (21 holes, in PBEsol); by 0.03 eV on average and 0.10 at most with a thicker slab (9 holes, in PBEsol); by 0.01 eV on average and 0.08 at most with a finer k-mesh (15 holes, in PBEsol); by 0.03 eV on average and 0.13 at most with a cutoff of 600 eV and exact projectors (9 holes, in r²SCAN). Between our thin slabs of one compound, the distance of the substrate's own lines from each other varies by up to about 0.4 eV (0.7 in SrTiO₃). No shift of a surface species from a free molecule was checked against measurements, and such a one also has the error of the face's vacuum level. The lines are for this coverage, and include the field of the species in the other cells. In three PBEsol tests outside metals, a quarter of the coverage moved a line by 0.14 to 0.37 eV, or 14 to 27% of the species' change to the vacuum level. A line also depends on its structure: bonds 0.02 Å shorter moved one molecule's Hf 4f by 0.22 eV.", "not_calculated": "The lines of 1 further sort of atom in or beside the species.", "substrate": {"about": "Its own lines are of a hole on one atom near the clean slab's middle, which is only 5 Å under its outermost atoms, moved by their initial-state shifts to the mean of that element's atoms there.", "binding_energy_eV": {"Hf 4f7/2": {"r²SCAN": 22.11, "HSE06": 22.1, "PBEsol": 21.76}, "O 1s": {"r²SCAN": 536.05, "HSE06": 536.04, "PBEsol": 536.18}}, "standard_deviation_of_those_atoms'_levels_in_r²SCAN_eV": {"Hf": 0.02, "O": 0.19}, "electronic_permittivity_in_the_slab's_middle_in_r²SCAN": 4.2, "change_of_the_vacuum_level_from_the_clean_face's_in_r²SCAN_eV": 0.2}, "lines": [{"line": "B 1s", "atom": "B1", "which_is": "B in BH4, bonded to 4 H, and to Hf of the surface", "atoms_like_it_with_itself": 1, "bond_lengths_ang": {"H": [1.19, 1.24, 1.24, 1.24], "surface Hf": [2.32]}, "height_over_the_clean_face's_outermost_heavy_atom_ang": 1.0, "binding_energy_eV": {"r²SCAN": 194.24, "HSE06": 194.11, "PBEsol": 194.43}, "shifts": [{"from": "free B2H6's B bonded to 4 H and B", "eV": {"r²SCAN": -2.56, "HSE06": -2.53, "PBEsol": -2.58}, "initial-state_part_in_r²SCAN_eV": -0.53, "final-state_part_in_r²SCAN_eV": -2.03}], "in_r²SCAN": {"bader_charge_without_and_with_the_hole_e": [1.7, -0.19], "species'_gain_of_bader_electrons_with_the_hole": 0.24, "correction_for_the_hole's_images_already_included_eV": 3.12}}, {"line": "B 1s", "atom": "B2", "which_is": "B in BH2, bonded to 2 H, and to O of the surface", "atoms_like_it_with_itself": 1, "bond_lengths_ang": {"H": [1.19, 1.23], "surface O": [1.35]}, "height_over_the_clean_face's_outermost_heavy_atom_ang": 1.3, "binding_energy_eV": {"r²SCAN": 196.77, "HSE06": 196.73, "PBEsol": 196.82}, "shifts": [{"from": "free B2H6's B bonded to 4 H and B", "eV": {"r²SCAN": -0.03, "HSE06": 0.09, "PBEsol": -0.19}, "initial-state_part_in_r²SCAN_eV": 1.27, "final-state_part_in_r²SCAN_eV": -1.3}], "in_r²SCAN": {"bader_charge_without_and_with_the_hole_e": [2.02, 0.75], "species'_gain_of_bader_electrons_with_the_hole": 0.6, "correction_for_the_hole's_images_already_included_eV": 3.16}}, {"line": "Hf 4f7/2", "atom": "Hf3", "which_is": "surface Hf bonded to 4 O and 3 H, and to B of the species", "atoms_like_it_with_itself": 1, "bond_lengths_ang": {"O": [1.92, 1.97, 2.08, 2.18], "H": [2.15, 2.16, 2.16], "species B": [2.32]}, "height_over_the_clean_face's_outermost_heavy_atom_ang": -0.8, "binding_energy_eV": {"r²SCAN": 21.97, "HSE06": 21.93, "PBEsol": 21.62}, "shifts": [{"from": "the substrate's own line", "eV": {"r²SCAN": -0.15, "HSE06": -0.17, "PBEsol": -0.14}, "initial-state_part_in_r²SCAN_eV": -0.34, "final-state_part_in_r²SCAN_eV": 0.19}], "in_r²SCAN": {"bader_charge_without_and_with_the_hole_e": [2.49, 2.61], "correction_for_the_hole's_images_already_included_eV": 2.91}}, {"line": "O 1s", "atom": "O4", "which_is": "surface O bonded to 2 Hf, and to B of the species", "atoms_like_it_with_itself": 1, "bond_lengths_ang": {"Hf": [2.14, 2.21], "species B": [1.35]}, "height_over_the_clean_face's_outermost_heavy_atom_ang": 0.2, "binding_energy_eV": {"r²SCAN": 537.56, "HSE06": 537.54, "PBEsol": 537.63}, "shifts": [{"from": "the substrate's own line", "eV": {"r²SCAN": 1.51, "HSE06": 1.5, "PBEsol": 1.45}, "initial-state_part_in_r²SCAN_eV": 0.73, "final-state_part_in_r²SCAN_eV": 0.78}], "in_r²SCAN": {"bader_charge_without_and_with_the_hole_e": [-1.48, -0.87], "correction_for_the_hole's_images_already_included_eV": 3.03}}, {"line": "Hf 4f7/2", "atom": "Hf5", "which_is": "surface Hf bonded to 6 O and H", "atoms_like_it_with_itself": 1, "bond_lengths_ang": {"O": [2.0, 2.03, 2.11, 2.14, 2.16, 2.32], "H": [2.31]}, "height_over_the_clean_face's_outermost_heavy_atom_ang": -1.2, "binding_energy_eV": {"r²SCAN": 22.35, "HSE06": 22.34, "PBEsol": 21.98}, "shifts": [{"from": "the substrate's own line", "eV": {"r²SCAN": 0.23, "HSE06": 0.23, "PBEsol": 0.22}, "initial-state_part_in_r²SCAN_eV": 0.11, "final-state_part_in_r²SCAN_eV": 0.12}], "in_r²SCAN": {"bader_charge_without_and_with_the_hole_e": [2.6, 2.73], "correction_for_the_hole's_images_already_included_eV": 2.87}}, {"line": "O 1s", "atom": "O6", "which_is": "surface O bonded to 4 Hf", "atoms_like_it_with_itself": 1, "bond_lengths_ang": {"Hf": [2.08, 2.12, 2.18, 2.74]}, "height_over_the_clean_face's_outermost_heavy_atom_ang": -2.9, "binding_energy_eV": {"r²SCAN": 535.9, "HSE06": 535.9, "PBEsol": 536.02}, "shifts": [{"from": "the substrate's own line", "eV": {"r²SCAN": -0.14, "HSE06": -0.14, "PBEsol": -0.16}, "initial-state_part_in_r²SCAN_eV": -0.15, "final-state_part_in_r²SCAN_eV": 0.01}], "in_r²SCAN": {"bader_charge_without_and_with_the_hole_e": [-1.34, -0.81], "correction_for_the_hole's_images_already_included_eV": 2.75}}], "agreement_of_the_functionals": {"shifts_whose_sign_they_agree_on": 5, "shifts_whose_sign_they_disagree_on": 0, "other_shifts_within_0.1_eV_of_zero_in_one_or_more": 1, "their_mean_span": "0.08 eV, or 10% of the shifts' mean size"}, "clean_face's_top_atoms'_binding_energies_in_r²SCAN_eV": ["O bonded to 2 Hf, 0.3 Å deep: 535.15", "Hf bonded to 5 O, 0.9 Å deep: 22.14", "Hf bonded to 6 O, 1.1 Å deep: 21.97", "O bonded to 3 Hf, 1.7 Å deep: 536.33", "O bonded to 4 Hf, 2.0 Å deep: 536.36", "O bonded to 4 Hf, 2.6 Å deep: 536.13"], "structure": {"about": "In Å, with z along the outward normal. The atoms with lines are numbered, and the rest of the species and the slab's nearest atoms follow.", "cell_ang": [[10.179, 0.0, 0.0], [0.0, 10.368, 0.0], [0.0, 0.0, 23.0]], "atoms": ["B1 0.00 0.00 0.00", "B2 2.55 -1.19 0.25", "Hf3 -0.86 1.10 -1.85", "O4 3.11 -0.58 -0.81", "Hf5 2.59 -2.10 -2.20", "O6 -3.89 4.43 -3.96", "H 2.79 -0.95 1.39", "H 0.43 -0.55 0.96", "H 1.83 -2.15 -0.03", "H -1.23 -0.10 -0.10", "H 0.44 -0.44 -1.07", "H 0.24 1.21 -0.01", "O -2.00 2.36 -0.97", "O 0.60 2.17 -2.62", "O 3.56 -3.47 -1.12", "O 0.78 -2.95 -2.56", "Hf -2.45 5.63 -4.86", "O -1.36 -0.55 -3.02", "O 3.45 -3.30 -3.71", "Hf -5.35 2.98 -4.49", "O 3.90 -0.74 -3.24", "O -1.79 1.97 -3.62", "Hf -3.02 3.48 -2.21", "Hf 4.42 0.82 -1.90", "O 1.44 -0.90 -3.82", "O -1.44 4.59 -3.09", "O -4.49 2.20 -2.68", "Hf 4.81 -4.54 -2.13", "O 3.66 -5.90 -3.13", "O -3.30 4.77 -6.65", "O -4.01 6.86 -5.40", "O 6.15 -5.58 -1.16", "O -6.05 4.48 -5.80", "O 3.28 2.27 -1.07", "O 6.11 -0.33 -1.40", "O -4.06 1.67 -5.33"]}, "run_times": ["the ground state of a slab in VASP, in PBEsol and then r²SCAN and then HSE06, with its answer to a field (104 atoms): 1,617 s on 16 vCPUs (Intel Xeon).", "a core hole of a slab in VASP, in PBEsol and then r²SCAN and then HSE06, 6 runs (104 atoms): 1,077 to 1,345 s each on 16 vCPUs (AMD EPYC)."]}